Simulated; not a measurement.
{"molecule": "ZnH(SiMe3)", "what": "The cross section and rate for the ionisation of hydrido(trimethylsilyl)zinc by electrons, with its polarisability, in the gas", "formula": "C3H10SiZn", "ligands": {"SiMe3": "trimethylsilyl"}, "about": "Each species is calculated as one molecule in vacuum, in its lowest form found. Molecules are chosen to fill series, and some have never been made.", "series": ["The ions of MH(SiMe3), in the gas", "The ions of Zn(SiMe3)X, in the gas", "The ions of ZnHX, in the gas", "The ions of ZnH₂₋ₙ(SiMe3)ₙ, in the gas"], "method": {"structure": "The lowest form found of the neutral, a singlet, from starts that the learned potential OrbMol-v2 proposed. It was relaxed in ωB97X-D3(BJ), in PySCF.", "cross_section": "The binary-encounter-Bethe (BEB) model of Kim and Rudd (Phys. Rev. A 50, 3954), a formula with no fitted constant, on the binding and kinetic energies of Hartree–Fock orbitals from PySCF 2.15.1. Those are in def2-TZVP. The level with the largest share (98%) of the orbital that ωB97X-D3(BJ)'s ion lacks is moved to ωB97M-V's vertical ionisation energy, as is any that lies above that, and the others keep Hartree–Fock's energies, which are often too deep. The rates depend strongly on those levels, so they're rougher than the peak. It's the total over all the ions that a collision gives, but leaves out excitation followed by autoionisation. Orbitals of like energies are listed together. Atoms beyond Ne have that basis uncontracted, and SBKJC core potentials, after Huo and Kim (Chem. Phys. Lett. 319, 576). Ionisation from those cores is left out.", "on_G₀W₀'s_levels": "The same sum, on ωB97X-D3(BJ)'s orbitals in that basis, with their binding energies from PySCF's G₀W₀ (density-fitted, by analytic continuation), and with no level moved. Each estimates a band of the photoelectron spectrum, without spin–orbit coupling, though beyond about 20 eV a real band often breaks up into satellites. Levels that DFT puts deeper than 40 eV only keep DFT's energies, and are marked so. A level's make-up is Löwdin's, in the free atoms' orbitals.", "dipole_and_polarisability": "ωB97M-V without its VV10 term, in PySCF, with all electrons in x2c-TZVPPall and diffuse functions. The polarisability is the electronic part alone, from the dipole in small static fields."}, "checks_against_measurements": ["On 13 measured peak cross sections of main-group molecules (etchants, CO2 and halides of Si, Ga, Ge and Sn), BEB on Hartree–Fock's levels is off by a mean of 1.54 Å² (20.6%), and it misses the limits that were set beforehand (20% in values, 50% in their differences, and 85% of those with the right sign). Its mean signed error is -9.8%, and its largest is 3.71 Å². Its differences between related molecules are 38% off, and 10 of the 11 that are clearly not zero have the right sign. On those 13, BEB on G₀W₀'s levels is off by 22.7%, and misses the limits too. On 7 more (alcohols, oxides of nitrogen and C2H2), which are too few to judge, the two are off by 12.5% and 20.6%, or 16.1% and 19.5% with a rough value for SiMe4.", "The rates, and the cross sections away from the peak, aren't checked.", "On 240 measured photoelectron bands up to 20 eV, of 50 small closed-shell molecules with no metal (matched in order), G₀W₀ is off by a mean of 0.24 eV (1.6%) and at most 1.0 eV, which passes the limit of 3% that was set beforehand. On 58 measured first bands of closed shells, many with heavy atoms, G₀W₀ is off by a mean of 0.15 eV (1.3%) and at most 0.5 eV, which passes the limit of 3% that was set beforehand. Radicals' aren't checked.", "On 16 measured polarisabilities (of hydrides, halides, three metallocenes and OsO4), ωB97M-V is off by a mean of 0.31 Å³ (3.6%), which passes the limit of 6% that was set beforehand, as do its trends. It had no case like this one, so this counts as unchecked."], "vertical_ionisation_energy_eV": {"ωB97M-V": 8.61, "PBE0-D3(BJ)": 8.4, "r²SCAN-D4": 8.34, "B2GP-PLYP-D3(BJ)": 8.53, "CCSD(T)": 8.63}, "Hartree–Fock_orbitals_[binding_eV,kinetic_eV,electrons]": [[8.9, 19.7, 2, "moved to the ionisation energy"], [11.6, 28.4, 4], [11.9, 22.1, 2], [14.5, 26.0, 6], [15.1, 24.0, 4], [15.4, 22.9, 2], [16.8, 23.4, 2], [21.4, 298.2, 10], [24.9, 33.0, 4], [26.1, 28.5, 2], [106.0, 151.2, 6], [158.3, 79.3, 2], [304.7, 435.9, 6]], "BEB_cross_section_Å²": {"10 eV": 0.353, "12 eV": 0.936, "15 eV": 2.54, "20 eV": 6.24, "30 eV": 11.2, "50 eV": 15.0, "70 eV": 15.7, "100 eV": 15.1, "200 eV": 11.9, "500 eV": 7.1, "1000 eV": 4.38}, "its_peak": {"eV": 70, "Å²": 15.7}, "BEB_rate_coefficient_for_Maxwellian_electrons_m³_per_s": {"kT = 2 eV": {"value": 5.5e-16, "with_the_methods'_highest_and_lowest_ionisation_energies": [5.4e-16, 6.2e-16]}, "kT = 3 eV": {"value": 3.9e-15, "with_the_methods'_highest_and_lowest_ionisation_energies": [3.8e-15, 4.2e-15]}, "kT = 5 eV": {"value": 2.3e-14, "with_the_methods'_highest_and_lowest_ionisation_energies": [2.3e-14, 2.4e-14]}, "kT = 10 eV": {"value": 1.1e-13, "with_the_methods'_highest_and_lowest_ionisation_energies": [1.1e-13, 1.2e-13]}}, "on_G₀W₀'s_levels": {"G₀W₀_levels_[binding_eV,kinetic_eV,electrons,make-up]": [[8.7, 20.7, 2, "39% Si 3p, 36% H 1s"], [10.8, 29.4, 4, "68% C 2p"], [11.6, 31.7, 2, "43% H 1s, 42% Zn 4s"], [13.7, 26.9, 6, "59% C 2p, 39% H 1s"], [14.4, 24.8, 6, "58% C 2p, 33% H 1s"], [15.4, 61.3, 2, "46% C 2p, 24% Si 3s"], [16.8, 303.3, 8, "100% Zn 3d"], [16.9, 234.7, 2, "79% Zn 3d"], [21.9, 33.9, 4, "52% C 2s, 38% H 1s"], [22.8, 28.5, 2, "49% C 2s, 33% H 1s"], [90.4, 150.6, 6, "100% Zn 3p", "DFT's"], [137.6, 78.8, 2, "99% Zn 3s", "DFT's"], [278.9, 435.5, 6, "99% C 1s", "DFT's"]], "BEB_cross_section_Å²": {"10 eV": 0.309, "12 eV": 1.08, "15 eV": 3.0, "20 eV": 7.06, "30 eV": 12.5, "50 eV": 16.4, "70 eV": 17.1, "100 eV": 16.4, "200 eV": 13.1, "500 eV": 7.87, "1000 eV": 4.87}, "its_peak": {"eV": 70, "Å²": 17.1}, "BEB_rate_coefficient_for_Maxwellian_electrons_m³_per_s": {"kT = 2 eV": 5.9e-16, "kT = 3 eV": 4.3e-15, "kT = 5 eV": 2.6e-14, "kT = 10 eV": 1.3e-13}, "agreement": "Its first level, at 8.71 eV, is 1% above ωB97M-V's vertical ionisation energy. Its peak is 9% above that on Hartree–Fock's levels, and its rate at kT = 3 eV is 11% above theirs."}, "in_ωB97M-V": {"dipole_moment_D": 0.96, "mean_polarisability_Å³": 14.4}, "atoms_in_ωB97X-D3(BJ)_Å": "Zn 0.000 0.000 0.000; H 1.233 0.359 0.895; C -3.035 -1.734 -0.479; Si -1.873 -0.541 -1.363; C -2.862 1.003 -1.805; C -1.329 -1.356 -2.974; H -3.898 -1.977 -1.122; H -2.528 -2.680 -0.226; H -3.423 -1.302 0.457; H -3.726 0.737 -2.436; H -2.250 1.730 -2.362; H -3.246 1.509 -0.905; H -0.776 -2.291 -2.789; H -2.207 -1.602 -3.596; H -0.676 -0.692 -3.563", "run_times": ["ωB97X-D3(BJ) relaxations of a neutral species, with its vibrations, and its single points in four functionals and with spin–orbit coupling, and its ions at that structure, its Hartree–Fock orbitals and its dipole in small fields, in PySCF (15 atoms): 649 s on 8 vCPUs (Intel Xeon).", "ωB97X-D3(BJ) single points of a neutral and its cation, with the neutral's Hartree–Fock orbitals and G0W0 levels, in PySCF (15 atoms): 119 s on 4 vCPUs (Intel Xeon)."]}